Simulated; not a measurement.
{"formula": "Sc5Ru4Ge", "space_group": "P4/mmm", "property": "Mössbauer parameters", "of": {"nucleus": "99Ru"}, "method": {"name": "r²SCAN", "program": "dft", "known_error": "In our tests its isomer shifts missed 11 measured ones by 0.06 mm/s on average, of a range of 1.9."}, "notes": ["The parameters are for atoms at rest. Velocities are for the γ ray of 89.4 keV. The coupling is eQVzz, for the excited level's tabulated quadrupole moment Q of +231 mb (Stone, IAEA, INDC(NDS)-0833, 2021). A site's number counts its element's sites in the structure's order.", "The isomer shift is against Ru metal, from the density at the nucleus by a straight line that is fitted to the measured shifts of 11 sites. Four of those are complex ions, which we calculated in salts of our own choice. We haven't compared this nucleus's calculated couplings with measured ones."], "values": {"sites": {"Ru1": {"isomer_shift_mm_per_s": -0.15, "quadrupole_coupling_mm_per_s": -0.23, "Vzz_1e21_V_per_m2": -3.02, "asymmetry": 0, "Vzz_axis": "along c"}, "Ru2": {"isomer_shift_mm_per_s": -0.1, "quadrupole_coupling_mm_per_s": 0.2, "Vzz_1e21_V_per_m2": 2.62, "asymmetry": 0, "Vzz_axis": "along c"}}, "mean_isomer_shift_mm_per_s": -0.13}, "structure": {"cell": {"a": 3.246, "c": 15.867}, "sites": [["Sc", "1a", 0, 0, 0], ["Sc", "2g", 0, 0, 0.1974], ["Sc", "2g", 0, 0, 0.392], ["Ru", "2h", 0.5, 0.5, 0.1012], ["Ru", "2h", 0.5, 0.5, 0.3027], ["Ge", "1d", 0.5, 0.5, 0.5]], "relaxed_in": "r²SCAN", "starting_structure": "a calculated one from the Open Quantum Materials Database"}, "ground_state": {"method": "r²SCAN", "program": "dft", "energy_above_hull_meV_per_atom": 25, "magnetic_order": "none"}, "notes_on_the_results": {"notes": ["By Löwdin's projections, Ru1's d orbitals hold 7.62 electrons, and dxy + dx²−y² − (dxz + dyz)/2 − dz² is +0.01, with z along the axis of Vzz; Ru2's d orbitals hold 7.57 electrons, and dxy + dx²−y² − (dxz + dyz)/2 − dz² is +0.01, with z along the axis of Vzz. These counts move charge from anions to cations, so they compare only between sites with like neighbours, and to about 0.03 electron. A positive imbalance makes Vzz more positive, but uneven p orbitals, which aren't counted, often outweigh it."]}, "run_times": {"this_property": ["r²SCAN single point with electric field gradients, 2 runs (10 atoms): 7 s (1,176 k-points) and 19 s (2,400 k-points) on 16 vCPUs (AMD EPYC).", "r²SCAN single point (10 atoms, 512 k-points): 25 s on 4 vCPUs (AMD EPYC).", "Together these used 8.6 vCPU-minutes."]}}